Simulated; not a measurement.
{"formula": "Bi2S3", "space_group": "Pnma", "property": "how the gap and the moments change with volume and pressure", "method": {"name": "a calculation under pressure, starting from the crystal as relaxed in LDA", "program": "our DFT code", "run_in": "LDA", "as_run": ["Our DFT code calculated the response to pressure, in LDA."], "in_general": "The crystal is held at 2% less and more volume, or 1% if its gap is narrow, with its shape and atoms relaxed, in the ground state's own method and magnetic order. The gap is that method's own, and not a hybrid's. No slope counts where the two sides differ widely, as when another band edge or spin state takes over. Our DFT code or VASP gives each cell's forces, stress, moments and levels. Our DFT code relaxes the atoms, and our own scripts do so for VASP, whose stress they correct for its cutoff. They also choose the cells and take differences."}, "notes": ["Our DFT code calculated the response to pressure, in LDA.", "These calculations were built for searches that have targets. A number that is said to meet or count for no target, or not to be judged, is one that we don't rely on."], "values": {"gap's_slope_with_the_logarithm_of_the_volume_in_eV": null, "gap's_slope_with_pressure_in_meV_per_GPa": null, "least_direct_gap's_slope_with_the_logarithm_of_the_volume_in_eV": 3.13, "growth_of_the_moments_for_1%_more_volume_in_%": null, "bulk_modulus_under_hydrostatic_pressure_in_GPa": null}, "structure": {"cell": {"a": 11.012, "b": 3.94, "c": 10.833}, "sites": [["Bi", "4c", 0.0047, 0.25, 0.1756], ["Bi", "4c", 0.332, 0.25, 0.9699], ["S", "4c", 0.0499, 0.25, 0.6294], ["S", "4c", 0.219, 0.25, 0.3045], ["S", "4c", 0.3768, 0.25, 0.5573]], "relaxed_in": "LDA", "starting_structure": "a measured one from the Crystallography Open Database"}, "notes_on_the_results": {"notes": ["Under pressure: with 2% less and more volume (steps of 0.02 in ln V), and the shape and atoms relaxed, the pressure changes by +0.99 and −0.83 GPa, which is a bulk modulus of 45.4 GPa. Each 1% of volume changes a by 0.48%, b by 0.19% and c by 0.33%. Since layers, chains and molecules are too easily squeezed without dispersion forces, that modulus can't be trusted, and nor can a slope per GPa, so neither counts for a target.", "The LDA gap changes by −52 meV when squeezed and by +65 meV when stretched. Those make no single slope. The squeezed side alone gives a dE/d ln V of 2.62 eV and the stretched side 3.27, and neither counts for a target.", "The least direct gap changes by −64 meV when squeezed and by +61 meV when stretched, so its dE/d ln V is 3.13 eV and its dE/dP is −69.0 meV per GPa."]}, "run_times": {"this_calculation": ["Our DFT code, LDA relaxation in a fixed cell, 8 runs (20 atoms, 90 k-points): from 36 s (7 steps) to 81 s (6 steps) on 16 vCPUs (Intel Xeon), summing to 8.1 min.", "Our DFT code, LDA single point with band energies, 3 runs (20 atoms, bands at 27 k-points): from 48 s (24 k-points) to 50 s (20 k-points) on 4 vCPUs (Intel Xeon), summing to 2.4 min.", "Together these used 2.3 vCPU-hours."]}}